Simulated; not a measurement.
{"formula": "MgI2", "space_group": "P-3m1", "property": "relaxed structure and ground state", "method": {"name": "PBE", "program": "VASP 6.6.1", "in_general": "The crystal is relaxed with density functional theory in VASP, a plane-wave PAW code, using PBE, a GGA functional, with spin. DFT starts from a learned potential's guess (PET-MAD or PET-OMat) where that lies near the starting structure, and from the starting structure too where the guess goes far. A few collinear magnetic orders are tried wherever a moment survives, and the relaxation keeps the starting symmetry unless such an order lowers it. All this is at 0 K, for perfectly ordered crystals, without zero-point energy, spin–orbit coupling, a Hubbard U or long-range dispersion forces. VASP gives the energies, forces and stresses, and our own optimiser moves the atoms and the cell, with the stress corrected for the finite cutoff.", "caveats": ["Spin–orbit coupling, which is left out, may narrow this gap. In our tests on 207 iodides, pooled over methods from PBE and r²SCAN to hybrids and G₀W₀, it took 0.2 eV off the gap in the median, and up to 0.5."]}, "values": {"volume_Å3_per_atom": 40.08, "density_g_per_cm3": 3.84, "formation_energy_eV_per_atom": -1.061, "band_gap_eV": 3.61, "least_direct_gap_eV": 3.71, "magnetic_order": "none"}, "structure": {"cell": {"a": 4.208, "c": 7.842}, "sites": [["Mg", "1a", 0, 0, 0], ["I", "2d", "1/3", "2/3", 0.2134]], "relaxed_in": "PBE", "starting_structure": "a measured one from the Crystallography Open Database", "before_relaxation": {"space_group": "P-3m1", "cell": {"a": 4.154, "c": 6.862}, "sites": [["Mg", "1a", 0, 0, 0], ["I", "2d", "1/3", "2/3", 0.2424]]}}, "measured": ["Measured at 150 K: a = 4.154 Å and c = 6.862 Å (Brogan et al., Acta Crystallographica C, 2003; COD 2013551). The relaxed volume is 17.3% larger. In the measured cell, the relaxed fractional coordinates put every atom within 0.20 Å of its measured place."], "notes_on_the_results": {"notes": ["Relaxed MgI₂: space group P-3m1, 3 atoms in the primitive cell, 40.08 Å³ per atom, 3.84 g/cm³", "Neighbours: Mg has 6 I at 2.95 Å [MgI₆ octahedron]. I has 3 Mg at 2.95 Å.", "The strongest bonds, judged by their lengths, form layers, and the shortest contact between those is I–I at 5.11 Å.", "Formation energy: −1.061 eV per atom, from hcp Mg (space group P6_3/mmc) and solid I₂ (space group Cmce).", "Magnetism: no moments survive from a start with parallel spins.", "Band gap (PBE): 3.61 eV, indirect, from Γ to L. The least direct gap is 3.71 eV, at Γ. Spin–orbit coupling, which is left out, may narrow this gap. In our tests on 207 iodides, pooled over methods from PBE and r²SCAN to hybrids and G₀W₀, it took 0.2 eV off the gap in the median, and up to 0.5."]}, "run_times": {"this_calculation": ["VASP, PBE single point (3 atoms, 75 k-points, spin-polarised, light settings): 18 s on 16 vCPUs (AMD EPYC).", "The learned potential PET-OMat, finite-difference Hessian to precondition DFT's relaxation, 3 runs (3 atoms): 9 to 11 s each on 4 vCPUs (AMD EPYC), summing to 29 s.", "VASP, PBE relaxation, 3 runs (3 atoms): from 20 s (75 k-points, 3 steps) to 33 s (196 k-points, 3 steps) on 16 vCPUs (AMD EPYC), summing to 84 s.", "VASP, PBE single point with band energies (3 atoms, 108 k-points, bands at 78 k-points): 19 s on 16 vCPUs (AMD EPYC).", "Together these used 34 vCPU-minutes."]}}